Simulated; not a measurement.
{"formula": "KCa2NpO6", "space_group": "R3", "property": "refractive index and optical absorption", "method": {"name": "r²SCAN by independent particles, moved to HSE06's gap, without excitons, local fields, phonons or spin–orbit coupling", "program": "dft", "known_error": "In our tests on 54 crystals with direct gaps over 1.2 eV, it missed the refractive index measured below the gap by 3% on average, while Abbe numbers were about a quarter too high, and absorption near the edge was often only half the measured."}, "notes": ["The onsets share the error of HSE06's gap. In our three tests on gaps that end in an empty f level, HSE06 without spin–orbit coupling lay 0 to 1.1 eV above the measured optical gap.", "Coordinates of k are in the reciprocal axes of the conventional cell.", "The remaining notes are on the crystal's structure and ground state.", "Where empty 5f levels set the gap, that in r²SCAN can be far narrower than a hybrid functional's, and we haven't tested it against measurement.", "With spin–orbit coupling a gap in r²SCAN is usually too narrow, so it needn't be nearer the real one than the gap without."], "caution": "Some of these results are doubtful; see the notes after them.", "values": {"refractive_index_at_long_wavelengths": 1.92, "electronic_permittivity": 3.69, "refractive_index_at_589_nm": 1.98, "refractive_index_at_589_nm_by_polarisation": {"across c": 1.99, "along c": 1.96}, "birefringence_at_long_wavelengths": 0.023, "birefringence_at_589_nm": 0.025, "abbe_number": 21, "onset_of_direct_absorption_at_1_per_μm_eV": 3.37, "onset_above_band_gap_eV": 0.12, "onset_of_direct_absorption_at_10_per_μm_eV": 4.33, "direct_absorption_at_589_nm_per_μm": 0, "efficiency_of_an_ideal_solar_cell_0.5_μm_thick_by_direct_absorption_percent": 1.5}, "structure": {"cell": {"a": 5.909, "c": 15.713}, "sites": [["K", "3a", 0, 0, 0], ["Ca", "3a", 0, 0, 0.2128], ["Ca", "3a", 0, 0, 0.7326], ["Np", "3a", 0, 0, 0.5274], ["O", "9b", 0.0389, 0.3637, 0.1289], ["O", "9b", 0.095, 0.7088, 0.2749]], "relaxed_in": "r²SCAN", "starting_structure": "a calculated one from the Alexandria database"}, "ground_state": {"method": "r²SCAN", "program": "dft", "energy_above_hull_meV_per_atom": 72, "magnetic_order": "none"}, "notes_on_the_results": {"notes": ["Every transition is moved up by 1.72 eV, which makes the least direct gap 3.25 eV, as in HSE06. That is also its band gap.", "The transition across r²SCAN's least direct gap, at the zone-boundary point k = (0, 0, 1.5), is forbidden or nearly so: its Kane energy 2|p|²/m is under 0.01 eV. No transition at that point up to 3.0 eV higher has a mean Kane energy of 1 eV.", "The polarisations' onsets lie close together: their spread, from where one reaches 1 per μm to where all do, is 0.01 eV.", "Up to 10 eV, the mean ε₂, smoothed by 0.1 eV, has 5 peaks, of which the lowest in energy and the most prominent are 0.23 at 3.5 eV, 5.5 at 4.8 eV, 7.5 at 7.2 eV and 8.3 at 8.5 eV.", "The shift exceeds the gap that it corrects, so the strength of the absorption near the edge is uncertain. With an empty 5f shell, the real absorption can begin far under HSE06's gap. UO₃'s begins about 1 eV under it (Wei et al., Chem. Sci. 16, 6744, 2025), and uranyl salts absorb from 2.5 eV (Skrodzki et al., Sci. Rep. 8, 11629, 2018), though our HSE06 gives UO₂F₂ a gap of 5.0 eV. If p, d or f levels of Np form a band edge, spin–orbit coupling mixes them, which can brighten a weak or forbidden transition, though not one that parity forbids. r²SCAN misplaces the f levels of Np, so the transitions from or to them are unreliable.", "Spin–orbit coupling, which is left out, narrows the least direct gap by 0.35 eV, and may move the onsets by as much. A solar cell's efficiency could be far from this one."]}, "run_times": {"this_property": ["HSE06 single point with band energies (10 atoms, 4×4×4 k-mesh, bands at 1 k-point): 19 s on 16 vCPUs (AMD EPYC).", "r²SCAN single point with independent-particle optics, 2 runs (10 atoms, 100 k-points): 13 s (1 k-point for the optics, 38 empty bands) and 1.7 min (56 empty bands, k·p interpolation between the k-points) on 4 vCPUs (AMD EPYC).", "Together these used 13 vCPU-minutes."]}}